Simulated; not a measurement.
{"formula": "HoMnB4", "space_group": "Pbam", "property": "magnetic moments under pressure", "method": {"name": "r²SCAN, from cells of slightly less and more volume with the shape and atoms relaxed, at 0 K", "program": "our DFT code", "known_error": "In our tests of r²SCAN on three strongly magnetic metals, the net moment's fall with pressure was within 12% of the measured one in two of them, but three times too small in YFe₂, and in 29 crystals whose d ln m/d ln V was 1 or more, another meta-GGA found no magnetic order in half, and typically differed by a factor of two in the rest; none of those tests used our PAW files with 4f in the core."}, "notes": ["The remaining notes are on the crystal's structure and ground state.", "Ho is calculated as trivalent, with its 4f electrons held in the core, so their moment and levels are left out. Its PAW file is pslibrary's, regenerated with an added f projector that was set by agreement with VASP.", "r²SCAN can give a metal moments that are too large, or that the real one lacks, and can choose the wrong order."], "values": {"log_moment_slope_with_log_volume": 2.85, "hydrostatic_bulk_modulus_GPa": 193}, "structure": {"cell": {"a": 5.922, "b": 11.464, "c": 3.377}, "sites": [["Ho", "4g", 0.1269, 0.15, 0], ["Mn", "4g", 0.1308, 0.4131, 0], ["B", "4h", 0.0244, 0.6913, 0.5], ["B", "4h", 0.113, 0.5465, 0.5], ["B", "4h", 0.1374, 0.9678, 0.5], ["B", "4h", 0.2162, 0.8148, 0.5]], "relaxed_in": "r²SCAN", "starting_structure": "a calculated one from the Materials Project"}, "ground_state": {"method": "r²SCAN", "program": "our DFT code", "energy_above_hull_meV_per_atom": 0, "magnetic_order_without_4f_moments": "antiferromagnetic"}, "notes_on_the_results": {"notes": ["With 2% less and more volume (steps of 0.02 in ln V), and the shape and atoms relaxed, in the same magnetic order, the pressure changes by +4.09 and −3.61 GPa, which is a bulk modulus of 193 GPa. Each 1% of volume changes a by 0.29%, b by 0.28% and c by 0.43%.", "The integral of the spin density's size, which is 0.43 μB per atom, changes by −5.22% when squeezed and by +6.18% when stretched, so d ln m/d ln V is 2.85."]}, "run_times": {"this_property": ["Our DFT code, r²SCAN relaxation in a fixed cell, 6 runs (24 atoms, 360 k-points, spin-polarised): from 48 s (3 steps) to 93 s (4 steps) on 16 vCPUs (AMD EPYC), summing to 6.1 min."]}}